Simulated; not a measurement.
{"formula": "LiBr", "space_group": "Fm-3m", "property": "relaxed structure and ground state", "method": {"name": "PBE", "program": "dft", "in_general": "The crystal is relaxed with density functional theory in a plane-wave PAW code, using PBE, a GGA functional, with spin. DFT starts from a learned potential's guess (PET-MAD or PET-OMat) where that lies near the starting structure, and from the starting structure too where the guess goes far. A few collinear magnetic orders are tried wherever a moment survives, and the relaxation keeps the starting symmetry unless such an order lowers it. All this is at 0 K, for perfectly ordered crystals, without zero-point energy, spin–orbit coupling, a Hubbard U or long-range dispersion forces."}, "structure": {"cell": {"a": 5.51}, "sites": [["Li", "4a", 0, 0, 0], ["Br", "4b", 0.5, 0.5, 0.5]], "relaxed_in": "PBE", "starting_structure": "a measured one from the Crystallography Open Database", "before_relaxation": {"space_group": "Fm-3m", "cell": {"a": 5.501}, "sites": [["Li", "4a", 0, 0, 0], ["Br", "4b", 0.5, 0.5, 0.5]]}}, "values": {"volume_Å3_per_atom": 20.91, "density_g_per_cm3": 3.45, "formation_energy_eV_per_atom": -1.546, "band_gap_eV": 4.91, "least_direct_gap_eV": 4.91, "magnetic_order": "none"}, "measured": ["Measured at an unlisted temperature: a = 5.501 Å (Wyckoff, Crystal Structures, volume 1, 1963; COD 9008664). The relaxed volume is 0.5% larger."], "notes_on_the_results": {"notes": ["Relaxed LiBr: space group Fm-3m, 2 atoms in the primitive cell, 20.91 Å³ per atom, 3.45 g/cm³", "Neighbours: Li has 6 Br at 2.76 Å [LiBr₆ octahedron]. Br has 6 Li at 2.76 Å. The shortest Li–Li distance is 3.90 Å.", "Formation energy: −1.546 eV per atom, from bcc Li (space group Im-3m) and solid Br₂ (space group Cmce).", "Magnetism: no moments survive from a start with parallel spins.", "Band gap (PBE): 4.91 eV, direct, at Γ. The valence bands are as high at a point near k = (0.18, 0.18, 0), to within 0.01 eV. Here k is in the reciprocal axes of the conventional cell."]}, "run_times": {"this_calculation": ["PBE single point, 2 runs (2 atoms): 2 s (6×6×6 k-mesh, spin-polarised) and 2 s (1,024 k-points) on 4 vCPUs (Intel Xeon).", "PBE relaxation (2 atoms, 6×6×6 k-mesh, 3 steps): 6 s on 4 vCPUs (Intel Xeon).", "PBE single point with band energies, 2 runs (2 atoms, 6×6×6 k-mesh): 3 s (bands at 69 k-points) and 3 s (bands at 9 k-points) on 4 vCPUs (Intel Xeon).", "Together these used 64 vCPU-seconds."]}}